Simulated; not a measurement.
{"formula": "BaZr0.75Nb0.25O3", "space_group": "Pm-3m", "property": "random alloy", "of": {"alloy": "BaZr1-xNbxO3", "x": 0.25}, "method": {"name": "r²SCAN on a special quasirandom cell of 80 atoms, at 0 K and without the entropy of mixing", "program": "The DFT code, and icet 4.0 for the arrangement", "known_error": "We have no test on such alloys, and in our tests on eight alloys of two metals, the mixing energy missed the measured or fitted one by 17 meV per atom on average, and by 48 in Cu–Au."}, "notes": ["In our tests two codes' mixing energies differed by up to 1.3 meV per atom, which here would be 0.03 eV in the interaction parameter.", "In our tests on metals, r²SCAN made strong magnets' moments 14% too large on average, and gave moments to many that have no magnetic order, which can also shift a mixing energy.", "Without a U, r²SCAN's gap in a compound with moments on an open d shell can be several times too narrow, or missing.", "The cell holds only 4 Nb atoms, so it is a rough stand-in for a random alloy.", "The distances are means over each shared site's 6 nearest atoms.", "The formation energy is relative to bcc Ba, ω-Zr (lower in r²SCAN than its usual form), bcc Nb and O₂ molecules.", "Our list of phases has no other structure of this formula, so none was compared."], "caution": "Some of these results are doubtful; see the notes after them.", "structure": {"cell": {"a": 4.18}, "sites": [["Ba", "1a", 0, 0, 0], [{"Zr": 0.75, "Nb": 0.25}, "1b", 0.5, 0.5, 0.5], ["O", "3c", 0, 0.5, 0.5]], "relaxed_in": "r²SCAN", "starting_structure": "one between the relaxed BaZrO3 and BaNbO3, both begun in the structure of BaZrO3, which is a measured one from the Crystallography Open Database"}, "values": {"mixing_energy_meV_per_atom": 11.6, "interaction_parameter_eV_per_shared_site": 0.309, "formation_energy_eV_per_atom": -3.464, "net_spin_moment_μB_per_atom": 0.03, "mean_sizes_of_spin_moments_in_atomic_spheres_μB": {"Nb": 0.25}, "density_g_per_cm3": 6.3, "volume_Å3_per_atom": 14.61, "volume_above_vegards_law_percent": 0.1, "mean_nearest_neighbour_distances_Å": {"Zr–O": 2.1, "Nb–O": 2.05}}, "ground_state": {"method": "r²SCAN", "program": "dft", "energy_above_hull_meV_per_atom": 12}, "notes_on_the_results": {"notes": ["The cell has no gap in r²SCAN, so HSE06 wasn't run.", "The mixing energy takes the end members on their usual meshes, and would be 12.0 meV per atom with them on the cell's own k-points. In our tests on small cells of metals, the k-points left errors of up to 4 meV per atom in the mixing energy.", "Neither end member was found to have moments, and the cell was started with parallel spins on Nb. Another cell, which was started without spin, gave a mixing energy of 12.8 meV per atom, at x = 0.25. No other start was tried, so a lower state may exist.", "The structure is the supercell's average, in BaZrO3's symmetry, and the atoms lie up to 0.06 Å from its sites. A learned potential took the relaxation's first steps, and DFT finished it."]}, "run_times": {"this_property": ["r²SCAN single point, 13 runs: from 3 s (5 atoms, 500 k-points) to 10 s (5 atoms, 128 k-points, spin-polarised) on 4 vCPUs, summing to 77 s.", "r²SCAN single point, 2 runs (80 atoms, 108 k-points): 4.5 min and 11 min (spin-polarised) on 16 vCPUs (AMD EPYC).", "r²SCAN relaxation, 2 runs (5 atoms, 4 steps): 3 s (128 k-points) and 5 s (9×9×9 k-mesh) on 4 vCPUs (AMD EPYC).", "r²SCAN relaxation, 2 runs (80 atoms, 60 k-points): 5.3 min (7 steps) and 13 min (spin-polarised, 6 steps) on 16 vCPUs (AMD EPYC).", "r²SCAN single point with band energies, 3 runs (5 atoms): from 2 s (128 k-points, bands at 4 k-points) to 9 s (128 k-points, bands at 49 k-points) on 4 vCPUs, summing to 18 s.", "The learned potential PET-MAD, first guess at the structure, which DFT may not use (5 atoms): 10 s on 4 vCPUs (AMD EPYC).", "The learned potential PET-OMat, relaxations of the shaken end members, with the choice of their supercell (80 atoms): 22 s on 4 vCPUs (AMD EPYC).", "icet and the learned potential PET-OMat, search for a special quasirandom structure, and its relaxation to start DFT from (80 atoms): 20 s on 4 vCPUs (AMD EPYC).", "Together these used 9.1 vCPU-hours.", "Its runs, timed or not, include those on its pure end members."]}}